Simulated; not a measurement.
{"formula": "HgF", "space_group": "I4/mmm", "property": "relaxed structure and ground state", "method": {"name": "r²SCAN", "program": "VASP 6.6.1", "in_general": "The crystal is relaxed with density functional theory in VASP, a plane-wave PAW code, using r²SCAN, a meta-GGA functional, with spin. DFT starts from a learned potential's guess (PET-MAD or PET-OMat) where that lies near the starting structure, and from the starting structure too where the guess goes far. A few collinear magnetic orders are tried wherever a moment survives, and the relaxation keeps the starting symmetry unless such an order lowers it. All this is at 0 K, for perfectly ordered crystals, without zero-point energy, spin–orbit coupling, a Hubbard U or long-range dispersion forces. VASP gives the energies, forces and stresses, and our own optimiser moves the atoms and the cell, with the stress corrected for the finite cutoff."}, "values": {"volume_Å3_per_atom": 18.5, "density_g_per_cm3": 9.86, "formation_energy_eV_per_atom": -1.362, "cohesive_energy_eV_per_atom": 2.01, "band_gap_eV": 1.88, "least_direct_gap_eV": 2.95, "magnetic_order": "none"}, "structure": {"cell": {"a": 3.673, "c": 10.969}, "sites": [["Hg", "4e", 0, 0, 0.1155], ["F", "4e", 0, 0, 0.311]], "relaxed_in": "r²SCAN", "starting_structure": "a measured one from the Crystallography Open Database", "before_relaxation": {"space_group": "I4/mmm", "cell": {"a": 3.66, "c": 10.9}, "sites": [["Hg", "4e", 0, 0, 0.111], ["F", "4e", 0, 0, 0.323]]}}, "measured": ["Measured at an unlisted temperature: a = 3.660 Å and c = 10.900 Å (Wyckoff, Crystal Structures, volume 1, 1963; COD 9008977). The relaxed volume is 1.4% larger. In the measured cell, the relaxed fractional coordinates put every atom within 0.14 Å of its measured place."], "notes_on_the_results": {"notes": ["Relaxed HgF: space group I4/mmm, 4 atoms in the primitive cell, 18.50 Å³ per atom, 9.86 g/cm³", "Neighbours: Hg has 5 F (1 at 2.14 and 4 at 2.72 Å) and 1 Hg at 2.53 Å. F has 5 Hg (1 at 2.14 and 4 at 2.72 Å).", "The strongest bonds, judged by their lengths, form separate Hg₂F₂ groups, and the shortest contact between those is Hg–F at 2.72 Å.", "Formation energy: −1.362 eV per atom, from solid Hg (space group R-3m) and F₂ molecules.", "Cohesive energy: 2.01 eV per atom, from free atoms. The elements' own are Hg 0.45, F 0.84.", "Magnetism: no moments survive from a start with parallel spins.", "Band gap (r²SCAN): 1.88 eV, indirect, from the zone-boundary point k = (0.5, 0.5, 0.5) to the zone-boundary point k = (0, 0, 1). The least direct gap is 2.95 eV, at the zone-boundary point k = (0, 0, 1). Here k is in the reciprocal axes of the conventional cell."]}, "run_times": {"this_calculation": ["VASP, r²SCAN single point (4 atoms, 75 k-points, spin-polarised, light settings): 31 s on 4 vCPUs (Intel Xeon).", "The learned potential PET-OMat, finite-difference Hessian to precondition DFT's relaxation, 2 runs (4 atoms): 10 s each on 4 vCPUs (Intel Xeon).", "VASP, r²SCAN relaxation, 2 runs (4 atoms, 3 steps): 72 s (75 k-points) and 1.8 min (256 k-points) on 4 vCPUs (Intel Xeon).", "VASP, r²SCAN single point with band energies (4 atoms, 147 k-points, bands at 100 k-points): 58 s on 4 vCPUs (Intel Xeon).", "Together these used 19 vCPU-minutes."]}}